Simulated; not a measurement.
{"formula": "BiSbTe3", "space_group": "P2/m", "property": "a dopant's or impurity's charge states, levels and formation energy", "of": {"defect": "interstitial Ag"}, "series": ["Guests between the atoms in BiSbTe3 (P2/m)", "Ag between the atoms in different crystals"], "results": {"r²SCAN+rVV10": {"method": {"name": "r²SCAN+rVV10 supercell at one k-point, searched from several starting structures in PBEsol, corrected for its size, and set against HSE06's band edges, with the energies of the states that are stable or nearly so from a larger supercell of 100 atoms at four k-points", "program": "VASP 6.6.1 for the supercells and the alignment of the band edges, and our DFT code for the host's permittivities, gap in HSE06 and competing phases, with our own scripts for the search, the relaxations and the size correction", "known_error": "As it's run here, against 10 measured levels of interstitials (all in Si or Ge), this method was 0.08 eV off on average, or 7% of the gap (18% at worst), where guessing mid-gap is 27% off. Any that it didn't find in the gap (2) count as at its edge. That passed our mark. As it's run here, against 33 measured levels of 4d and 5d metals on a site (21 in Si or Ge), this method was 0.18 eV off on average, or 14% of the gap (35% at worst), and mostly too high, where guessing mid-gap is 26% off. Any that it didn't find in the gap (5) count as at its edge. That passed our mark. For impurities of all sorts it missed our pass mark in Ge, since it lacked over a fifth of the levels and it often mistook the change from one guest to another: 29 levels were 24% of the gap off on average, and mostly too high. The tests of the method as it's run here weren't blind: the calculation, and our rules for which values count, were refined after results on those cases had been seen, though nothing was fitted to them. Formation energies were checked only for 8 interstitial 3d metals in Si, and were 0.43 eV (16%) from measured ones on average, and mostly too low.", "formation_energies": "They are VASP's, all lowered by 0.03 eV, which is our DFT code's difference from it on single points at a charge of +1, each with its own elements. That is because VASP's PAW files here are lighter."}, "values": {"host_band_gap_in_HSE06_eV": 0.6, "stable_charges": [1, 0], "transition_levels": [{"charges": "+1/0", "rests_on": "a hydrogen-like model with r²SCAN's band mass", "above_valence_band_eV": 0.6, "below_conduction_band_eV": 0.0, "kind": "shallow donor"}], "formation_energy_with_fermi_level_at_valence_band_top_eV": {"+1": 0.15, "0": 0.76, "-1": 1.57}, "formation_energy_with_fermi_level_in_mid_gap_eV": 0.46, "growth_for_these_energies": {"favours_the_defect": "most", "chemical_potentials_from_elements_at_0_K_eV": {"Ag": -0.01}, "in_equilibrium_with": ["elemental Sb", "solid Ag₂Te from the Materials Project", "solid Sb₂Te₃ from the Materials Project"]}}, "bader_charges": {"method": "Bader's partition of r²SCAN+rVV10's density in our DFT code, on VASP's structures and spins, in units of e. They are usually much smaller than formal charges.", "by_the_cell's_charge": {"+1": {"guest": 0.21, "nearest_neighbours": [{"element": "Bi", "count": 2, "mean_charge": 0.79, "in_the_perfect_crystal": 0.77}, {"element": "Te", "count": 6, "mean_charge": -0.39, "in_the_perfect_crystal": -0.4}]}}}, "second_code": {"method": "Our DFT code repeated the stable states in r²SCAN+rVV10 as single points on VASP's structures and spins, with its own PAW files and its own energies of the elements. It then searched each for a lower electronic state, with the spin free and the atoms held. The structures, the band edges, any change in a larger supercell and any hydrogen-like estimate are taken from the first calculation, so those aren't checked.", "formation_energy_from_the_elements_in_mid_gap": {"VASP_eV": 0.47, "dft_eV": 0.44, "difference_as_percent": -5.3}, "search_by_charge": {"+1": "It found no state more than 0.05 eV lower."}}}, "HSE06": {"method": {"name": "HSE06 supercell at one k-point, with the atoms relaxed from where r²SCAN+rVV10 left them after a search in PBEsol, and corrected for its size, with r²SCAN+rVV10's changes of energy in a larger supercell of 100 atoms at four k-points", "program": "Our DFT code, after the semilocal runs in VASP 6.6.1, with our own scripts for the search, the relaxations and the size correction", "known_error": "As it's run here, against 9 measured levels of interstitials (all in Si or Ge), this method was 0.13 eV off on average, or 12% of the gap (28% at worst), where guessing mid-gap is 26% off. Any that it didn't find in the gap (2) count as at its edge. That missed our pass mark, since it lacked over a fifth of the levels. It gave no value for 1 more. As it's run here, against 33 measured levels of 4d and 5d metals on a site (21 in Si or Ge), this method was 0.12 eV off on average, or 10% of the gap (32% at worst), and mostly too high, where guessing mid-gap is 26% off. Any that it didn't find in the gap (6) count as at its edge. That passed our mark. For impurities of all sorts it missed our pass mark in Ge, since it lacked over a fifth of the levels and it often mistook the change from one guest to another: 30 levels were 24% of the gap off on average, and mostly too high. The tests of the method as it's run here weren't blind: the calculation, and our rules for which values count, were refined after results on those cases had been seen, though nothing was fitted to them."}, "values": {"host_band_gap_eV": 0.63, "stable_charges": [1, 0], "transition_levels": [{"charges": "+1/0", "rests_on": "a hydrogen-like model with r²SCAN's band mass", "above_valence_band_eV": 0.63, "below_conduction_band_eV": 0.0, "kind": "shallow donor"}]}}, "DD-RSH-CAM": {"method": {"name": "DD-RSH-CAM supercell at one k-point, with the atoms relaxed from where r²SCAN+rVV10 left them after a search in PBEsol, and corrected for its size, with r²SCAN+rVV10's changes of energy in a larger supercell of 100 atoms at four k-points", "program": "Our DFT code, after the semilocal runs in VASP 6.6.1, with our own scripts for the search, the relaxations and the size correction", "known_error": "As it's run here, against 9 measured levels of interstitials (all in Si or Ge), this method was 0.23 eV off on average, or 20% of the gap (54% at worst), and mostly too high, where guessing mid-gap is 26% off. Any that it didn't find in the gap (2) count as at its edge. That missed our pass mark, since it lacked over a fifth of the levels. It gave no value for 1 more. As it's run here, against 31 measured levels of 4d and 5d metals on a site (21 in Si or Ge), this method was 0.17 eV off on average, or 13% of the gap (32% at worst), and mostly too high, where guessing mid-gap is 25% off. Any that it didn't find in the gap (6) count as at its edge. That passed our mark. It gave no value for 2 more. For impurities of all sorts it missed our pass mark in Ge, since it lacked over a fifth of the levels and it often mistook the change from one guest to another: 30 levels were 23% of the gap off on average, and mostly too high. The tests of the method as it's run here weren't blind: the calculation, and our rules for which values count, were refined after results on those cases had been seen, though nothing was fitted to them."}, "values": {"host_band_gap_eV": 0.47, "stable_charges": [1, 0], "transition_levels": [{"charges": "+1/0", "rests_on": "a hydrogen-like model with r²SCAN's band mass", "above_valence_band_eV": 0.47, "below_conduction_band_eV": 0.0, "kind": "shallow donor"}]}}}, "agreement": "The functionals r²SCAN+rVV10, HSE06 and DD-RSH-CAM agree that this defect can turn positive (a donor level), and that it is stable at a charge of +1 and 0. A level counts here however deep it is, and needn't dope the crystal. The one level that can be compared is (+1/0): r²SCAN+rVV10, HSE06 and DD-RSH-CAM make it shallow by the same hydrogen-like model, and differ by under 1% of the gap. These results aren't independent: the hybrids start from r²SCAN+rVV10's structures and spins, or from each other's, and try no other charge, and r²SCAN+rVV10 takes HSE06's band edges.", "formation_energy_from_the_elements_in_mid_gap": {"about": "The guest comes from its element at 0 K, and any atom that it replaces returns to its own, so no compound limits their chemical potentials. The Fermi level is in the middle of HSE06's gap, and each method has its own lowest charge there. The elements have r²SCAN's structures and magnetic orders in each method, but for weak moments and moves worth under 0.05 eV, and any change that r²SCAN found in a larger supercell is added in each. Unless it's noted otherwise, the r²SCAN and rev-vdW-DF2 values are VASP's, shifted by our DFT code's difference from it on single points in r²SCAN. The HSE06 value comes from the same code and supercells as its levels, with no dispersion forces. The rev-vdW-DF2 value comes from single points in VASP on r²SCAN's structures and spins, at each charge within 0.5 eV of the lowest in r²SCAN. HSE06's and rev-vdW-DF2's formation energies haven't been checked against measurements.", "r²SCAN+rVV10": {"program": "VASP, shifted towards our DFT code", "charge": 1, "energy_eV": 0.44}, "HSE06": {"program": "our DFT code", "charge": 1, "energy_eV": 0.32, "by_charge_with_fermi_level_at_valence_band_top_eV": {"+1": 0.0}}, "rev-vdW-DF2": {"program": "VASP, shifted towards our DFT code", "charge": 1, "energy_eV": 0.47}, "agreement": {"on_the_sign": "they agree", "spread_eV": 0.15, "spread_as_percent_of_the_mean_size": 37}}, "explaining_quantities": {"about": "These are for the first supercell, and the charges that came out stable, except those whose energy is only an estimate. Each functional relaxes from the last one's structure, and stops once it's predicted to gain under 8 meV more (16 in r²SCAN, after its first step), so distances may be a few hundredths of an Å off its own minimum, or still the last one's. One k-point can split bonds that should be equal, by as much as 6% for a soft centre in a narrow gap, and so a splitting of that size doesn't show a real distortion. A guest's move off its site may be false too. Orbitals are Kohn–Sham ones at the supercell's one k-point, which misses the band edges, and count from that functional's own valence-band top with no correction for the cell's charge, so they aren't transition levels. The nearest atoms needn't all be bonded.", "host_band_edges_on_r²SCAN+rVV10's_structure_with_the_mean_potentials_aligned": {"r²SCAN+rVV10": {"valence_band_top_eV": 0.0, "conduction_band_bottom_eV": 0.44}, "HSE06": {"valence_band_top_eV": -0.16, "conduction_band_bottom_eV": 0.44}}, "host_static_permittivity_in_r²SCAN_principal_values": [27.1, 157.0, 159.9], "r²SCAN+rVV10": {"moments_and_shares": "within VASP's atomic spheres", "by_charge": {"+1": {"nearest_atoms_Å": {"Te": [2.94, 2.95, 2.95, 2.95, 3.03, 3.04], "Bi": [3.31, 3.32]}, "largest_move_of_a_host_atom_Å": 0.16, "the_cell's_moment_μB": 0, "highest_filled_orbital": {"eV": -0.22, "percent_on_the_guest": 1}, "lowest_empty_orbital": {"eV": 0.6, "percent_on_the_guest": 3}}}}, "HSE06": {"moments_and_shares": "Hirshfeld's and Voronoi's, in our DFT code", "by_charge": {"+1": {"nearest_atoms_Å": {"Te": [2.96, 2.96, 2.96, 2.97, 3.04, 3.05], "Bi": [3.33, 3.33]}, "largest_move_of_a_host_atom_Å": 0.15, "the_cell's_moment_μB": 0, "highest_filled_orbital": {"eV": -0.21, "percent_on_the_guest": 1}, "lowest_empty_orbital": {"eV": 0.87, "percent_on_the_guest": 2}}}}, "DD-RSH-CAM": {"moments_and_shares": "Hirshfeld's and Voronoi's, in our DFT code", "by_charge": {"+1": {"nearest_atoms_Å": {"Te": [2.97, 2.97, 2.97, 2.97, 3.05, 3.06], "Bi": [3.32, 3.32]}, "largest_move_of_a_host_atom_Å": 0.16, "the_cell's_moment_μB": 0, "highest_filled_orbital": {"eV": -0.24, "percent_on_the_guest": 1}, "lowest_empty_orbital": {"eV": 0.69, "percent_on_the_guest": 2}}}}}, "structure": {"host": {"relaxed_in": "r²SCAN+rVV10", "relaxed_by": "our DFT code", "cell": {"a": 7.526, "b": 4.339, "c": 10.692, "beta": 103.61}, "sites": [["Bi", "2m", 0.3967, 0, 0.1951], ["Sb", "2n", 0.1013, 0.5, 0.8084], ["Te", "1a", 0, 0, 0], ["Te", "1e", 0.5, 0.5, 0], ["Te", "2m", 0.2064, 0, 0.646], ["Te", "2n", 0.2771, 0.5, 0.3604]], "starting_structure": "an ordered model of a disordered alloy, made by putting other elements into a structure from the Materials Project or the Crystallography Open Database and relaxing it with the learned potential PET-OMat"}, "defect_in_r²SCAN+rVV10": {"supercell_vectors_Å": [[-7.526, 8.678, 0.004], [5.016, 4.339, 10.388], [2.51, 8.678, -10.393]], "the_16_nearest_atoms_from_the_guest_by_charge_Å": {"+1": [["Te", 1.31, -2.17, 1.5], ["Te", -1.34, -2.17, -1.49], ["Te", 1.33, 2.18, 1.48], ["Te", -1.32, 2.18, -1.49], ["Te", 2.59, -0.02, -1.57], ["Te", -2.61, 0.02, 1.56], ["Bi", -0.03, 0.0, -3.31], ["Bi", 0.01, 0.01, 3.32], ["Te", 4.93, 0.01, 1.51], ["Te", -4.94, 0.0, -1.5], ["Te", 2.6, 4.34, -1.5], ["Te", -2.62, -4.33, 1.5], ["Te", 2.62, -4.36, -1.51], ["Te", -2.63, 4.37, 1.51], ["Bi", 0.02, -4.33, -3.14], ["Bi", -0.04, 4.34, 3.15]]}}}, "notes": {"on all the methods": ["Charges from +3 to −1 were calculated, in a supercell of 50 atoms whose images lie 11.5 Å apart. There, at one mean-value k-point, away from Γ, VASP relaxed 83 defect structures with PBEsol, and then, with r²SCAN+rVV10, the best at each charge that the defect held. A relaxation stops, often at its first step in the second functional, once it is predicted to gain under 4 meV more in the first or 8 meV in the second (16 after its first step), and that gain is counted. One that runs out of steps may have up to 50 meV left. The size correction (after Kumagai and Oba) uses a static permittivity of 27 to 160 by axis. Across a direct gap of only 0.47 eV that permittivity may be too large, and so the correction too small. It may also be unconverged. Of the structures in PBEsol, 48 began from random places, at charges of +1 and −1, and 13 of these came to no usable end. An earlier best structure at each such charge was also relaxed further in PBEsol, towards a tolerance of 0.2 meV. Where PBEsol left other forms near the best there, the lowest few were relaxed in r²SCAN+rVV10 too. Last, three in PBEsol began from the best structure of a nearby charge. That stage found no clearly lower state that is counted.", "Only its likeliest places and some random ones were calculated, so a lower one may have been missed.", "A guest that takes a host atom's site, and leaves that atom between the others, can count as this defect too, but the search often misses such forms. The values aren't compared with those of the two as separate defects, which may cost less.", "Only the nearest neighbours are listed, so longer bonds may be left out.", "Every value leaves out spin–orbit coupling, which in r²SCAN+rVV10 narrows the host's gap by 0.35 eV (78%).", "The host was relaxed with its symmetry kept. On a coarser k-mesh that both codes took, VASP's gap with the supercell's PAW files differs from our DFT code's in HSE06 by −0.069 eV (−11.4%), and in DD-RSH-CAM by −0.055 eV (−11.9%). The conduction-band bottom is set by our DFT code's gap, so depths below it from VASP's cells would change by as much against VASP's own.", "DD-RSH-CAM's share of exact exchange comes from the electronic permittivity in r²SCAN, and wasn't made self-consistent. Fitted to the screening in the random-phase approximation on r²SCAN's bands, its inverse range is 1.17 Å⁻¹.", "Spin–orbit coupling closes the host's gap in r²SCAN, or nearly does, and may invert its bands, so that gap's change may understate how far the edges move.", "The search can still miss a lower structure. In 91 settled defects of a random sample, twelve further random starting structures at each charge that they held lowered the least energy at some Fermi level by over 0.1 eV in 11, in r²SCAN's first supercell. The median of those falls was 0.4 eV (17% of the gap), and the largest 1.9 eV. Counting unstable charges too, 27 of 424 states fell by over 0.1 eV. This record's search had one more round than was tested there, and how often that still misses a structure wasn't measured.", "To scale any error here, 0.1 eV is 17% of this crystal's gap in HSE06. The tests and other runs of ours that the methods' notes cite mostly used earlier builds of the programs."], "on r²SCAN+rVV10": ["Aligned by the mean electrostatic potential, HSE06's valence-band top lies 0.16 eV below r²SCAN+rVV10's, and its conduction-band bottom 0.01 eV above r²SCAN+rVV10's, whose gap is 0.44 eV with the supercell's settings. Unless it is said below, a deep level stays put while those edges move, so its depth changes by that edge's shift.", "With r²SCAN+rVV10, VASP also relaxed the states that are stable or nearly so in a larger supercell, of 100 atoms whose images lie 15.1 Å apart, and corrected them likewise. That changed their energies by +0.01 eV at +1 and +0.11 eV at −1. In that cell they and the perfect crystal were last relaxed with four k-points in place of one, which by itself changed their energies by up to 0.02 eV. The results include those changes, while the structures are the first cell's. Any other charge takes the change of the nearest one that was repeated. Counting from the valence-band top, the first cell alone gave (+1/0) shallow, under 0.01 eV from the conduction-band bottom by a hydrogen-like model.", "The level (+1/0) is shallow: no deeper state of its electron was found by a search that began in PBEsol, and a hydrogen-like model with a calculated band mass of 0.17 free-electron masses binds it by under 0.01 eV. No negative state was found to be stable in the gap (though the crossing (+1/−1) lies only 0.10 eV inside the conduction band).", "At a charge of +1, it has 6 Te at 2.94 to 3.04 Å and 2 Bi at 3.32 Å.", "At a charge of −1 it or the atoms near it can rearrange, but the best such structure that was found misses being stable by 0.21 eV where it comes nearest: it has 1 Sb at 2.66 Å and 3 Te at 2.80 Å, and one Sb atom has moved 1.7 Å away from it.", "These energies put the crystal 2 meV per atom above its competing phases of other formulas, which is within the functional's error, so it is taken as level with them, which narrows the chemical potentials' range or fixes them. From its element at 0 K, whatever else that would form, it costs 0.01 eV less.", "Where Ag has a partly filled d or f shell, its levels are less sure, since r²SCAN misplaces such a shell.", "The chemical potentials rest on energies at 0 K in r²SCAN+rVV10, by our DFT code, of the elements, the host and any competing phases, each relaxed within its symmetry and searched for lower magnetic states in small cells. Those phases were picked from lists of known and predicted crystals by earlier calculations and learned potentials' estimates, so one may have been missed. Unmeasured cells that seem to be only the host with a little of the guest weren't counted."], "on HSE06": ["Our DFT code then relaxed the perfect cell and four of the defect's structures in HSE06, on the same lattice but without dispersion forces. The perfect cell's atoms moved by up to 0.05 Å, which gained 0.05 eV, and the defect's structures were given the same moves beforehand. The valence-band top and the gap of 0.63 eV are HSE06's by our DFT code for the crystal's own cell, whose atoms were relaxed likewise, but on a k-mesh and with its symmetry kept. That widened the gap by 0.03 eV.", "At each structure's end our DFT code searched for a lower electronic state, with the net spin free. The atoms were held in that search, so it can miss a state that is lower only once they have moved. For the states that count it found none more than 0.03 eV lower.", "With r²SCAN+rVV10, VASP also relaxed the states that are stable or nearly so in a larger supercell, of 100 atoms whose images lie 15.1 Å apart, and corrected them likewise. That changed their energies by +0.01 eV at +1 and +0.11 eV at −1. In that cell they and the perfect crystal were last relaxed with four k-points in place of one, which by itself changed their energies by up to 0.02 eV. HSE06 wasn't run in that cell, and its energies at those charges are given the same changes. Any other charge takes the change of the nearest one that was repeated.", "As the Fermi level rises through the gap, the defect's charge goes from +1 to 0. (+1/0) is shallow: no deeper state of its electron was found, and a hydrogen-like model with a calculated band mass of 0.17 free-electron masses binds it by under 0.01 eV. No negative state was found to be stable in the gap (though the crossing (+1/−1) lies only 0.08 eV inside the conduction band).", "Counting from the valence-band top, the study from r²SCAN+rVV10's energies, in HSE06's gap of 0.60 eV on r²SCAN's structure, has (+1/0) shallow, under 0.01 eV from the conduction-band bottom by a hydrogen-like model.", "At a charge of +1, it has 6 Te at 2.96 to 3.05 Å and 2 Bi at 3.33 Å.", "At a charge of −1 it can rearrange, but the best such structure that was found misses being stable by 0.16 eV where it comes nearest: it has 1 Sb at 2.69 Å and 3 Te at 2.81 to 2.84 Å, and one Sb atom has moved 1.7 Å away from it.", "The defect's own relaxation in HSE06 gained 0.01 eV at +1, 0.03 eV at 0 and 0.03 eV at −1.", "Where Ag has a partly filled d or f shell, its levels are less sure, since its starting structures and spins come from semilocal functionals, and a hybrid too can misplace such a shell.", "These further numbers aren't settled. Another state at a charge of 0 isn't counted, since some of the charge is in a band. If it is counted, then by HSE06's own states, at +1, 0 and −1, (+1/0) lies 0.18 eV inside the conduction band. The energy of so spread an electron depends on the cell. At its one k-point, the perfect crystal's lowest empty level lies 0.26 eV above the conduction-band bottom, and the electron gains up to 0.08 eV by exchange with itself.", "A shallow level's depth isn't the hybrid's own, since the model takes the mass and permittivity that the study in r²SCAN used."], "on DD-RSH-CAM": ["Our DFT code then relaxed the perfect cell and four of the defect's structures in DD-RSH-CAM, on the same lattice but without dispersion forces. The perfect cell's atoms moved by up to 0.02 Å, which gained 0.00 eV, and the defect's structures were given the same moves beforehand. The valence-band top and the gap of 0.47 eV are DD-RSH-CAM's by our DFT code for the crystal's own cell, whose atoms were relaxed likewise, but on a k-mesh and with its symmetry kept. That widened the gap by 0.01 eV. DD-RSH-CAM's share of exact exchange falls from 100% at short range to 3% at long range, which is the inverse of the crystal's electronic permittivity, and is half way between at 0.4 Å.", "At each structure's end our DFT code searched for a lower electronic state, with the net spin free. The atoms were held in that search, so it can miss a state that is lower only once they have moved. For the states that count it found none more than 0.03 eV lower.", "With r²SCAN+rVV10, VASP also relaxed the states that are stable or nearly so in a larger supercell, of 100 atoms whose images lie 15.1 Å apart, and corrected them likewise. That changed their energies by +0.01 eV at +1 and +0.11 eV at −1. In that cell they and the perfect crystal were last relaxed with four k-points in place of one, which by itself changed their energies by up to 0.02 eV. DD-RSH-CAM wasn't run in that cell, and its energies at those charges are given the same changes. Any other charge takes the change of the nearest one that was repeated.", "As the Fermi level rises through the gap, the defect's charge goes from +1 to 0. (+1/0) is shallow: no deeper state of its electron was found, and a hydrogen-like model with a calculated band mass of 0.17 free-electron masses binds it by under 0.01 eV. No negative state was found to be stable in the gap (though the crossing (+1/−1) lies only 0.16 eV inside the conduction band).", "Counting from the valence-band top, the study from r²SCAN+rVV10's energies, in HSE06's gap of 0.6 eV, has (+1/0) shallow, under 0.01 eV from the conduction-band bottom by a hydrogen-like model.", "At a charge of +1, it has 6 Te at 2.97 to 3.06 Å and 2 Bi at 3.32 Å.", "At a charge of −1 it can rearrange, but the best such structure that was found misses being stable by 0.32 eV where it comes nearest: it has 1 Sb at 2.71 Å and 3 Te at 2.83 to 2.86 Å, and one Sb atom has moved 1.8 Å away from it.", "The defect's own relaxation in DD-RSH-CAM gained 0.01 eV at +1, 0.04 eV at 0 and 0.03 eV at −1.", "Where Ag has a partly filled d or f shell, its levels are less sure, since its starting structures and spins come from semilocal functionals, and a hybrid too can misplace such a shell.", "These further numbers aren't settled. Another state at a charge of 0 isn't counted, since some of the charge is in a band. If it is counted, then by DD-RSH-CAM's own states, at +1, 0 and −1, (+1/0) lies 0.19 eV inside the conduction band. The energy of so spread an electron depends on the cell. At its one k-point, the perfect crystal's lowest empty level lies 0.25 eV above the conduction-band bottom, and the electron gains up to 0.06 eV by exchange with itself.", "A shallow level's depth isn't the hybrid's own, since the model takes the mass and permittivity that the study in r²SCAN used."]}, "run_times": ["HSE06 single point, with a search for lower states, in our DFT code (50 atoms): 821 s on 8 vCPUs (Intel Xeon).", "HSE06 relaxation, with a search for lower states, in our DFT code, 5 runs (50 to 51 atoms): 300 to 1,043 s each on 8 vCPUs (AMD EPYC, Intel Xeon).", "HSE06 band edges of the host in our DFT code, 2 runs (10 atoms): 20 to 21 s each on 16 vCPUs (Intel Xeon).", "HSE06 relaxation of the host's own cell in our DFT code (10 atoms): 47 s on 8 vCPUs (AMD EPYC).", "DD-RSH-CAM single point, with a search for lower states, in our DFT code (50 atoms): 683 s on 8 vCPUs (Intel Xeon).", "DD-RSH-CAM relaxation, with a search for lower states, in our DFT code, 5 runs (50 to 51 atoms): 425 to 1,160 s each on 8 vCPUs (AMD EPYC, Intel Xeon).", "DD-RSH-CAM band edges of the host in our DFT code, 2 runs (10 atoms): 20 to 38 s each on 16 vCPUs (AMD EPYC, Intel Xeon).", "DD-RSH-CAM relaxation of the host's own cell in our DFT code (10 atoms): 58 s on 8 vCPUs (AMD EPYC).", "HSE06 single point of a reference in our DFT code (1 atoms): 9 s on 8 vCPUs (AMD EPYC).", "r²SCAN+rVV10 single point, with a search for lower states, in our DFT code, 2 runs (50 to 51 atoms): 129 to 130 s each on 8 vCPUs (Intel Xeon).", "r²SCAN+rVV10 single point of a reference in our DFT code (1 atoms): 4 s on 8 vCPUs (AMD EPYC)."]}